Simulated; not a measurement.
{"formula": "KTl4F5", "space_group": "I4/m", "property": "effective masses", "method": {"name": "r²SCAN without spin–orbit coupling or phonons, as the bare bands' conductivity masses, averaged over each edge's carriers at 300 K", "program": "The DFT code and BoltzTraP2 26.3.1", "known_error": "In our tests against HSE06 with spin–orbit coupling, r²SCAN's mean masses were 8% off for the electrons of 12 semiconductors and 13% off for the holes of nine, which were mostly too light."}, "notes": ["A carrier's mass is the harmonic mean over directions.", "The distance to the next band is the least at one k-point, among the states within 0.1 eV of the edge.", "Spin–orbit coupling on its heavy atoms can change the masses markedly.", "Coordinates of k are in the reciprocal axes of the conventional cell.", "The remaining notes are on the crystal's structure and ground state.", "Without spin–orbit coupling, the gap in r²SCAN of a halide of Tl or Pb is typically about 10% too narrow.", "With spin–orbit coupling a gap in r²SCAN is usually too narrow, so it needn't be nearer the real one than the gap without."], "values": {"electron_mass_mₑ": 0.61, "electron_masses_by_direction_mₑ": {"in the ab plane": 0.48, "along c": 1.3}, "electron_density_of_states_mass_mₑ": 0.67, "effective_density_of_conduction_states_at_300_K_per_cm3": 1.4e+19, "conduction_bottom_at": "Γ", "distance_to_the_next_conduction_band_eV": 1.21, "hole_mass_mₑ": 1.4, "hole_masses_by_direction_mₑ": {"in the ab plane": 1.6, "along c": 1.1}, "hole_density_of_states_mass_mₑ": 6.5, "effective_density_of_valence_states_at_300_K_per_cm3": 4.2e+20, "valence_top_at": "near k = (0, 0, 0.4)", "distance_to_the_next_valence_band_eV": 0.0}, "structure": {"cell": {"a": 9.09, "c": 5.169}, "sites": [["K", "2a", 0, 0, 0], ["Tl", "8h", 0.2038, 0.4114, 0], ["F", "2b", 0, 0, 0.5], ["F", "8h", 0.1456, 0.7548, 0]], "relaxed_in": "r²SCAN", "starting_structure": "a calculated one from the Alexandria database"}, "ground_state": {"method": "r²SCAN", "program": "dft", "energy_above_hull_meV_per_atom": 37, "magnetic_order": "none"}, "notes_on_the_results": {"notes": ["Two bands meet at the valence top, to within 5 meV."]}, "run_times": {"this_property": ["r²SCAN single point with band energies, 3 runs (10 atoms, 45 k-points): from 6 s (bands at 1 k-point) to 12 s (bands at 42 k-points) on 4 vCPUs (Intel Xeon), summing to 29 s.", "r²SCAN single point with band energies, 4 runs (10 atoms, 45 k-points): from 11 s (bands at 254 k-points) to 19 s (bands at 320 k-points) on 16 vCPUs (Intel Xeon), summing to 55 s.", "BoltzTraP2, band interpolation and Boltzmann transport (10 atoms, 4 bands, 593 irreducible k-points): 21 s on 4 vCPUs (AMD EPYC).", "Together these used 18 vCPU-minutes."]}}